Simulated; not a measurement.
{"formula": "Fr6SnCl8", "space_group": "R-3", "property": "band gap", "method": {"name": "HSE06, without phonons or spin–orbit coupling, but for the values that name the coupling", "program": "dft", "known_error": "In our tests on ten ionic halides to which it gave 4 to 6 eV, HSE06 was 1.1 to 2.6 eV narrower than the measured band gap."}, "notes": ["HSE06's band edges were sought on its k-mesh, at points where the ground state's bands lie at or near their edges, and where its own levels pointed to a narrower gap. So a place that symmetry doesn't fix is usually taken from those bands, and is only rough.", "The change that spin–orbit coupling makes to the gap is from HSE06 made self-consistent with it.", "Coordinates of k are in the reciprocal axes of the conventional cell.", "The remaining notes are on the crystal's structure and ground state.", "Nearly all the compounds of Fr from which the hull is built are copies of like elements' compounds, so a missing competing phase is likelier than usual."], "values": {"band_gap_eV": 4.53, "gap_type": "indirect", "valence_top_at": "near k = (0, 0, 1)", "conduction_bottom_at": "Γ", "least_direct_gap_eV": 4.58, "least_direct_gap_at": "Γ", "band_gap_with_spin_orbit_eV": 4.52, "gap_type_with_spin_orbit": "direct, or nearly so", "least_direct_gap_with_spin_orbit_eV": 4.52}, "structure": {"cell": {"a": 10.048, "c": 20.325}, "sites": [["Fr", "18f", 0.0182, 0.4098, 0.9154], ["Sn", "3a", 0, 0, 0], ["Cl", "6c", 0, 0, 0.3448], ["Cl", "18f", 0.0085, 0.2409, 0.0782]], "relaxed_in": "r²SCAN+rVV10", "starting_structure": "a guess, made by putting other elements into another crystal's structure, with its cell estimated from like compounds, by learned potentials and a fit to DFT's volumes"}, "ground_state": {"method": "r²SCAN+rVV10", "program": "dft", "energy_above_hull_meV_per_atom": 43, "band_gap_eV": 3.9, "band_gap_with_spin_orbit_eV": 3.89, "magnetic_order": "none"}, "run_times": {"this_property": ["HSE06 single point with band energies (15 atoms, 16 k-points, bands at 1 k-point): 2.3 min on 32 vCPUs (Intel Xeon).", "HSE06 single point (15 atoms, 9 k-points): 45 s on 16 vCPUs (AMD EPYC).", "HSE06+SOC single point (15 atoms, 9 k-points): 8.9 min on 32 vCPUs (AMD EPYC).", "Together these used 6.2 vCPU-hours."]}}